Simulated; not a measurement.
{"series": "AlN with n Sc on cation sites, in a cell of 48 formula units, with the dopants confined to every second basal plane, stress-free", "what_changes": "the number n", "about": "These values are gathered from the members' own records, and the series may have further members that aren't given here. A pair of members is compared in the methods that have both. The methods disagree on it if two put it in opposite orders, each by more than any stated margin, and it's otherwise too close to tell if one is within that margin. Signs are counted likewise. A percentage is null where the mean size is within the margin. Agreement between methods doesn't show that they're right.", "quantities": [{"quantity": "the rock salt phase's energy over the wurtzite phase's, in meV per formula unit", "methods_and_checks": ["DFT, from structures that the learned potential PET-MAD proposed. Each semilocal functional has its own relaxations, and any other method is a single point on those of r²SCAN+rVV10. Rock salt's cations are always quasi-random. The nearest checks against measurements follow, for r²SCAN+rVV10. The dopant's share past which rock salt is lower than wurtzite, against where it first appears in films: 33% off on 4 values (mark 25%). This missed our marks. It's 49% against 35 to 40% in AlScN, 37% against 58% in ZnMgO, and 19% against 30% in AlCrN."], "members": [{"member": "n = 0 (Al48N48)", "r²SCAN+rVV10": 300.9, "r²SCAN": 342.2, "PBEsol": 208.7, "LDA": 194.0, "HSE06": 290.4, "RPA@r²SCAN": 313.4}, {"member": "n = 8 (Al40Sc8N48)", "r²SCAN+rVV10": 194.5, "r²SCAN": 238.3, "PBEsol": 108.7, "LDA": 89.7, "HSE06": 192.3}, {"member": "n = 12 (Al36Sc12N48)", "r²SCAN+rVV10": 122.8, "r²SCAN": 168.0, "PBEsol": 45.7, "LDA": 23.8, "HSE06": 125.5}, {"member": "n = 16 (Al32Sc16N48)", "r²SCAN+rVV10": 47.9, "r²SCAN": 94.4, "PBEsol": -19.9, "LDA": -44.8, "HSE06": 55.8}, {"member": "n = 20 (Al28Sc20N48)", "r²SCAN+rVV10": -33.3, "r²SCAN": 14.7, "PBEsol": -90.7, "LDA": -119.2, "HSE06": -19.9}, {"member": "n = 24 (Al24Sc24N48)", "r²SCAN+rVV10": -127.8, "r²SCAN": -78.2, "PBEsol": -171.3, "LDA": -204.0, "HSE06": -108.0}], "agreement": {"margin": 2.0, "all methods": {"on_each_member's_sign": {"agree": 4, "disagree": 2}, "on_each_pair's_order": {"agree": 15, "disagree": 0}}, "r²SCAN against r²SCAN+rVV10": {"on_each_member's_sign": {"agree": 5, "disagree": 1}, "on_each_pair's_order": {"agree": 15, "disagree": 0}, "mean_difference": 45.7, "mean_absolute_difference_as_percent_of_the_mean_size": 33.2, "mean_absolute_difference_in_changes_between_members_as_percent_of_their_mean_size": 1.9}, "PBEsol against r²SCAN+rVV10": {"on_each_member's_sign": {"agree": 5, "disagree": 1}, "on_each_pair's_order": {"agree": 15, "disagree": 0}, "mean_difference": -70.6, "mean_absolute_difference_as_percent_of_the_mean_size": 51.2, "mean_absolute_difference_in_changes_between_members_as_percent_of_their_mean_size": 11.6}, "LDA against r²SCAN+rVV10": {"on_each_member's_sign": {"agree": 5, "disagree": 1}, "on_each_pair's_order": {"agree": 15, "disagree": 0}, "mean_difference": -94.2, "mean_absolute_difference_as_percent_of_the_mean_size": 68.4, "mean_absolute_difference_in_changes_between_members_as_percent_of_their_mean_size": 7.5}, "HSE06 against r²SCAN+rVV10": {"on_each_member's_sign": {"agree": 6, "disagree": 0}, "on_each_pair's_order": {"agree": 15, "disagree": 0}, "mean_difference": 5.18, "mean_absolute_difference_as_percent_of_the_mean_size": 6.8, "mean_absolute_difference_in_changes_between_members_as_percent_of_their_mean_size": 7.0}}}, {"quantity": "the wurtzite phase's gap, in eV", "methods_and_checks": ["DFT, from structures that the learned potential PET-MAD proposed. Each semilocal functional has its own relaxations, and any other method is a single point on those of r²SCAN+rVV10. The gap counts a defect's level. The nearest checks against measurements follow. The HSE06 gap, against AlScN, AlBN, AlYN and ZnMgO films: 12% off on 13 values (mark 10%); the changes are 39% off; 7 of 8 go the right way. This missed our marks."], "members": [{"member": "n = 0 (Al48N48)", "r²SCAN+rVV10": 4.89, "r²SCAN": 4.9, "PBEsol": 4.11, "LDA": 4.42, "HSE06": 5.63, "G₀W₀@r²SCAN": 6.42}, {"member": "n = 8 (Al40Sc8N48)", "r²SCAN+rVV10": 4.15, "r²SCAN": 4.18, "PBEsol": 3.68, "LDA": 3.68, "HSE06": 5.01}, {"member": "n = 12 (Al36Sc12N48)", "r²SCAN+rVV10": 3.93, "r²SCAN": 3.95, "PBEsol": 3.5, "LDA": 3.48, "HSE06": 4.86}, {"member": "n = 16 (Al32Sc16N48)", "r²SCAN+rVV10": 3.85, "r²SCAN": 3.87, "PBEsol": 3.45, "LDA": 3.43, "HSE06": 4.79}, {"member": "n = 20 (Al28Sc20N48)", "r²SCAN+rVV10": 3.67, "r²SCAN": 3.68, "PBEsol": 3.29, "LDA": 3.27, "HSE06": 4.58}, {"member": "n = 24 (Al24Sc24N48)", "r²SCAN+rVV10": 3.61, "r²SCAN": 3.61, "PBEsol": 3.26, "LDA": 3.23, "HSE06": 4.51}], "agreement": {"margin": 0.03, "all methods": {"on_each_member's_sign": {"agree": 6, "disagree": 0}, "on_each_pair's_order": {"agree": 14, "disagree": 0, "too_close_to_tell": 1}}, "r²SCAN against r²SCAN+rVV10": {"on_each_member's_sign": {"agree": 6, "disagree": 0}, "on_each_pair's_order": {"agree": 15, "disagree": 0}, "mean_difference": 0.015, "mean_absolute_difference_as_percent_of_the_mean_size": 0.4, "mean_absolute_difference_in_changes_between_members_as_percent_of_their_mean_size": 2.4}, "PBEsol against r²SCAN+rVV10": {"on_each_member's_sign": {"agree": 6, "disagree": 0}, "on_each_pair's_order": {"agree": 14, "disagree": 0, "too_close_to_tell": 1}, "mean_difference": -0.468, "mean_absolute_difference_as_percent_of_the_mean_size": 11.7, "mean_absolute_difference_in_changes_between_members_as_percent_of_their_mean_size": 30.9}, "LDA against r²SCAN+rVV10": {"on_each_member's_sign": {"agree": 6, "disagree": 0}, "on_each_pair's_order": {"agree": 15, "disagree": 0}, "mean_difference": -0.432, "mean_absolute_difference_as_percent_of_the_mean_size": 10.7, "mean_absolute_difference_in_changes_between_members_as_percent_of_their_mean_size": 8.7}, "HSE06 against r²SCAN+rVV10": {"on_each_member's_sign": {"agree": 6, "disagree": 0}, "on_each_pair's_order": {"agree": 15, "disagree": 0}, "mean_difference": 0.88, "mean_absolute_difference_as_percent_of_the_mean_size": 21.9, "mean_absolute_difference_in_changes_between_members_as_percent_of_their_mean_size": 15.4}}}, {"quantity": "the barrier to uniform reversal by the layered hexagonal structure, in meV per formula unit", "methods_and_checks": ["DFT, from structures that the learned potential PET-MAD proposed. Each semilocal functional has its own relaxations, and any other method is a single point on those of r²SCAN+rVV10. A barrier is its top over the starting state, so it leaves out the larger climb from any lower structure on the way. Barriers have no measured values. The nearest checks against measurements follow, for r²SCAN+rVV10. The steepest slope of a uniform reversal's energy against its polarisation, in stress-free cells, against alloy films' coercive fields: 4.0 times as large on 9 values (mark 50%). This missed our marks. In clamped AlScN it's 6 times. Films switch by nuclei and moving walls. That slope's relative changes, against those of coercive fields: the changes are 39% off; 12 of 14 go the right way. This met our marks."], "members": [{"member": "n = 0 (Al48N48)", "r²SCAN+rVV10": 226.2, "r²SCAN": 234.8, "PBEsol": 194.5, "LDA": 194.1, "HSE06": 223.6, "RPA@r²SCAN": 243.0}, {"member": "n = 8 (Al40Sc8N48)", "r²SCAN+rVV10": 158.1, "r²SCAN": 167.5, "PBEsol": 124.0, "LDA": 120.1, "HSE06": 154.5}, {"member": "n = 12 (Al36Sc12N48)", "r²SCAN+rVV10": 135.3, "r²SCAN": 145.1, "PBEsol": 101.4, "LDA": 96.4, "HSE06": 130.7}, {"member": "n = 16 (Al32Sc16N48)", "r²SCAN+rVV10": 106.1, "r²SCAN": 116.4, "PBEsol": 73.0, "LDA": 66.4, "HSE06": 101.1}, {"member": "n = 20 (Al28Sc20N48)", "r²SCAN+rVV10": 82.2, "r²SCAN": 93.0, "PBEsol": 50.6, "LDA": 42.7, "HSE06": 77.0}, {"member": "n = 24 (Al24Sc24N48)", "r²SCAN+rVV10": 72.0, "r²SCAN": 83.5, "PBEsol": 40.6, "LDA": 31.3, "HSE06": 66.5}], "agreement": {"margin": 2.0, "all methods": {"on_each_member's_sign": {"agree": 6, "disagree": 0}, "on_each_pair's_order": {"agree": 15, "disagree": 0}}, "r²SCAN against r²SCAN+rVV10": {"on_each_member's_sign": {"agree": 6, "disagree": 0}, "on_each_pair's_order": {"agree": 15, "disagree": 0}, "mean_difference": 10.1, "mean_absolute_difference_as_percent_of_the_mean_size": 7.7, "mean_absolute_difference_in_changes_between_members_as_percent_of_their_mean_size": 1.9}, "PBEsol against r²SCAN+rVV10": {"on_each_member's_sign": {"agree": 6, "disagree": 0}, "on_each_pair's_order": {"agree": 15, "disagree": 0}, "mean_difference": -32.6, "mean_absolute_difference_as_percent_of_the_mean_size": 25.1, "mean_absolute_difference_in_changes_between_members_as_percent_of_their_mean_size": 2.1}, "LDA against r²SCAN+rVV10": {"on_each_member's_sign": {"agree": 6, "disagree": 0}, "on_each_pair's_order": {"agree": 15, "disagree": 0}, "mean_difference": -38.1, "mean_absolute_difference_as_percent_of_the_mean_size": 29.3, "mean_absolute_difference_in_changes_between_members_as_percent_of_their_mean_size": 4.7}, "HSE06 against r²SCAN+rVV10": {"on_each_member's_sign": {"agree": 6, "disagree": 0}, "on_each_pair's_order": {"agree": 15, "disagree": 0}, "mean_difference": -4.42, "mean_absolute_difference_as_percent_of_the_mean_size": 3.4, "mean_absolute_difference_in_changes_between_members_as_percent_of_their_mean_size": 1.9}}}, {"quantity": "the barrier on the lowest free path found, in meV per formula unit", "methods_and_checks": ["DFT, from structures that the learned potential PET-MAD proposed. Each semilocal functional has its own relaxations, and any other method is a single point on those of r²SCAN+rVV10. A barrier is its top over the starting state, so it leaves out the larger climb from any lower structure on the way. On a free path the rows of atoms needn't reverse in step, so its barrier depends on the cell's size. The main method is r²SCAN+rVV10. The other methods have only the saddle that is highest in the main one. Barriers have no measured values. The nearest checks against measurements follow, for r²SCAN+rVV10. The steepest slope of a uniform reversal's energy against its polarisation, in stress-free cells, against alloy films' coercive fields: 4.0 times as large on 9 values (mark 50%). This missed our marks. In clamped AlScN it's 6 times. Films switch by nuclei and moving walls. That slope's relative changes, against those of coercive fields: the changes are 39% off; 12 of 14 go the right way. This met our marks."], "members": [{"member": "n = 0 (Al48N48)", "r²SCAN+rVV10": 95.0, "r²SCAN": 91.4, "PBEsol": 92.5, "LDA": 96.0, "HSE06": 92.0}, {"member": "n = 8 (Al40Sc8N48)", "r²SCAN+rVV10": 81.3, "r²SCAN": 77.9, "PBEsol": 78.5, "LDA": 82.0, "HSE06": 77.3}, {"member": "n = 12 (Al36Sc12N48)", "r²SCAN+rVV10": 77.6, "r²SCAN": 75.3, "PBEsol": 72.8, "LDA": 75.4, "HSE06": 73.5}, {"member": "n = 16 (Al32Sc16N48)", "r²SCAN+rVV10": 72.7, "r²SCAN": 68.8, "PBEsol": 70.1}, {"member": "n = 20 (Al28Sc20N48)", "note": "Its own record lists a doubt. In LDA no saddle was found near the free path's top, so it has no value there.", "r²SCAN+rVV10": 71.6, "r²SCAN": 68.2, "HSE06": 66.4}, {"member": "n = 24 (Al24Sc24N48)", "note": "Its own record lists a doubt. In PBEsol and LDA no saddle was found near the free path's top, so it has no value there.", "r²SCAN+rVV10": 68.8, "r²SCAN": 80.9, "HSE06": 60.8}]}, {"quantity": "the polarisation that reverses by the layered hexagonal structure, in μC/cm²", "methods_and_checks": ["DFT, from structures that the learned potential PET-MAD proposed. Each semilocal functional has its own relaxations, and any other method is a single point on those of r²SCAN+rVV10. The nearest checks against measurements follow, for r²SCAN+rVV10. The polarisation, against the remanent one of AlScN, AlBN, AlYN, AlGdN, GaScN and ZnMgO films: 7% off on 15 values (mark 10%); the changes are 37% off; 6 of 6 go the right way. This met our marks."], "members": [{"member": "n = 0 (Al48N48)", "r²SCAN+rVV10": 135.0, "r²SCAN": 134.7, "PBEsol": 133.8, "LDA": 136.0}, {"member": "n = 8 (Al40Sc8N48)", "r²SCAN+rVV10": 124.4, "r²SCAN": 124.4, "PBEsol": 123.3, "LDA": 125.0}, {"member": "n = 12 (Al36Sc12N48)", "r²SCAN+rVV10": 119.7, "r²SCAN": 119.8, "PBEsol": 118.3, "LDA": 119.6}, {"member": "n = 16 (Al32Sc16N48)", "r²SCAN+rVV10": 115.2, "r²SCAN": 115.5, "PBEsol": 113.2, "LDA": 114.3}, {"member": "n = 20 (Al28Sc20N48)", "r²SCAN+rVV10": 111.2, "r²SCAN": 111.6, "PBEsol": 108.3, "LDA": 109.1}, {"member": "n = 24 (Al24Sc24N48)", "r²SCAN+rVV10": 107.3, "r²SCAN": 107.9, "PBEsol": 103.4, "LDA": 103.1}], "agreement": {"margin": 0.3, "all methods": {"on_each_member's_sign": {"agree": 6, "disagree": 0}, "on_each_pair's_order": {"agree": 15, "disagree": 0}}, "r²SCAN against r²SCAN+rVV10": {"on_each_member's_sign": {"agree": 6, "disagree": 0}, "on_each_pair's_order": {"agree": 15, "disagree": 0}, "mean_difference": 0.183, "mean_absolute_difference_as_percent_of_the_mean_size": 0.2, "mean_absolute_difference_in_changes_between_members_as_percent_of_their_mean_size": 3.2}, "PBEsol against r²SCAN+rVV10": {"on_each_member's_sign": {"agree": 6, "disagree": 0}, "on_each_pair's_order": {"agree": 15, "disagree": 0}, "mean_difference": -2.08, "mean_absolute_difference_as_percent_of_the_mean_size": 1.8, "mean_absolute_difference_in_changes_between_members_as_percent_of_their_mean_size": 10.8}, "LDA against r²SCAN+rVV10": {"on_each_member's_sign": {"agree": 6, "disagree": 0}, "on_each_pair's_order": {"agree": 15, "disagree": 0}, "mean_difference": -0.95, "mean_absolute_difference_as_percent_of_the_mean_size": 1.2, "mean_absolute_difference_in_changes_between_members_as_percent_of_their_mean_size": 19.1}}}]}